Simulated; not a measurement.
{"formula": "PdCu2Zn2", "space_group": "Immm", "property": "relaxed structure and formation energy", "method": {"name": "r²SCAN", "program": "dft", "known_error": "On alloys and other crystals with few anions or none in our tests, it missed measured formation enthalpies by 0.05 eV per atom and volumes by 1.5% on average. Its competing phases and elements may have used any of our builds. Put on one zero, their energies agreed within 0.13 meV per atom in nine of ten, but about one magnetic run in fifty ended in another state."}, "notes": ["A learned potential took the relaxation's first steps, and DFT finished it. No distortion of lower symmetry was looked for, except any that an order of spins or orbitals brings, so the crystal may be unstable against one.", "The hull is built from a list of measured and predicted phases of these elements, in the same method. Most of those were relaxed by a learned potential and then loosely by DFT, which in a few left the potential's cell as it was.", "In our tests the cohesive energies of 22 transition metals missed by 0.4 eV per atom on average, and a compound carries its elements' errors in proportion.", "The states at the Fermi level are averaged over about 0.1 eV.", "The formation energy is relative to fcc Pd (ferromagnetic in r²SCAN, unlike the real metal; the moments lower that metal by about 10 meV per Pd atom), fcc Cu and hcp Zn.", "Our list of phases has no other structure of this formula, so none was compared."], "values": {"formation_energy_eV_per_atom": -0.203, "energy_above_hull_meV_per_atom": 88, "cohesive_energy_eV_per_atom": 3.17, "band_gap_eV": 0.0, "states_at_fermi_level_per_eV_per_atom": 0.34, "unenhanced_sommerfeld_coefficient_mJ_per_K2_per_mol_of_atoms": 0.81, "density_g_per_cm3": 9.3, "volume_Å3_per_atom": 13.01, "magnetic_order": "none", "dimensions_of_bonding": 3, "is_polar": false, "nearest_neighbours_Å": {"Cu–Zn": 2.44, "Pd–Pd": 2.68}, "neighbours": {"Pd": "2 Pd at 2.68 Å, 8 Zn at 2.73 Å and 4 Cu at 2.88 Å", "Cu": "4 Zn (2 at 2.44 and 2 at 2.55 Å), 6 Cu (4 at 2.58 and 2 at 2.68 Å) and 2 Pd at 2.88 Å [anticuboctahedron]", "Zn": "4 Cu (2 at 2.44 and 2 at 2.55 Å), 3 Zn (1 at 2.44 and 2 at 2.68 Å) and 4 Pd at 2.73 Å"}, "lowest_mixture_of_other_formulas": [{"formula": "Cu3Zn", "space_group": "Pm-3m", "share_of_atoms": 0.463, "formation_energy_eV_per_atom": -0.076, "structure_is_by_analogy": true}, {"formula": "PdZn", "space_group": "P4/mmm", "share_of_atoms": 0.4, "formation_energy_eV_per_atom": -0.596, "structure_is_from": "the Materials Project"}, {"formula": "Cu5Zn8", "space_group": "I-43m", "share_of_atoms": 0.137, "formation_energy_eV_per_atom": -0.126, "structure_is_from": "the Materials Project"}], "energy_above_that_mixture_meV_per_atom": 88}, "structure": {"cell": {"a": 2.682, "b": 4.086, "c": 11.869}, "sites": [["Pd", "2a", 0, 0, 0], ["Cu", "4j", 0.5, 0, 0.2146], ["Zn", "4i", 0, 0, 0.3971]], "relaxed_in": "r²SCAN", "before_relaxation": {"source": "a calculated one from the Alexandria database", "space_group": "C2/m", "cell": {"a": 12.327, "b": 4.135, "c": 2.726, "beta": 101.64}, "sites": [["Pd", "2a", 0, 0, 0], ["Cu", "4i", 0.2151, 0, 0.729], ["Zn", "4i", 0.3975, 0, 0.4163]]}}, "notes_on_the_results": {"notes": ["The crystal's relaxation began in space group C2/m with 5 atoms in the primitive cell, and ended within 0.03 Å of the higher symmetry of space group Immm.", "No lower state came from starting with parallel or opposed spins."]}, "run_times": {"relaxation_and_ground_state": ["The learned potential PET-MAD, first guess at the structure, which DFT may not use (5 atoms): 11 s on 4 vCPUs (AMD EPYC).", "r²SCAN single point, 5 runs (5 atoms): from 5 s (480 k-points, light settings) to 20 s (480 k-points, spin-polarised, light settings) on 4 vCPUs, summing to 58 s.", "r²SCAN single point, 4 runs (10 atoms, 240 k-points, spin-polarised, light settings): 8 to 14 s each on 16 vCPUs (AMD EPYC), summing to 44 s.", "r²SCAN relaxation, 2 runs (5 atoms): 11 s (594 k-points, 7 steps) and 21 s (1,296 k-points, 8 steps) on 16 vCPUs (AMD EPYC).", "r²SCAN single point with band energies (5 atoms, 720 k-points, bands at 826 k-points): 6 s on 16 vCPUs (AMD EPYC).", "Together these used 26 vCPU-minutes."]}}